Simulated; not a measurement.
{"formula": "PdAu3Al", "space_group": "C2/m", "property": "electric field gradients and quadrupole couplings", "method": {"name": "r²SCAN", "program": "our DFT code", "known_error": "These runs use's own PAW data, which differ from the ground state's."}, "notes": ["The gradients are for atoms at rest. Vzz is the tensor's principal value of largest size. A coupling is the size of eQVzz/h, for the isotope's tabulated quadrupole moment Q (Stone, IAEA, INDC(NDS)-0833, 2021). A site's number counts its element's sites in the structure's order.", "Spin–orbit coupling is left out, which can move the gradients at and beside Au. In our tests it moved some heavy elements' by next to nothing, and Bi's in Bi₂Se₃ by over half."], "caution": "Some of these results are doubtful; see the notes after them.", "structure": {"cell": {"a": 12.047, "b": 2.94, "c": 9.361, "beta": 98.55}, "sites": [["Pd", "4i", 0.041, 0, 0.162], ["Au", "4i", 0.1161, 0, 0.4601], ["Au", "4i", 0.2549, 0, 0.7317], ["Au", "4i", 0.3504, 0, 0.0401], ["Al", "4i", 0.4364, 0, 0.3185]], "relaxed_in": "r²SCAN", "starting_structure": "a calculated one from the Alexandria database"}, "values": {"sites": {"Pd": {"Vzz_1e21_V_per_m2": 4.89, "asymmetry": 0.06, "isotope": "105Pd", "quadrupole_coupling_size_MHz": 78.1, "highest_NQR_line_MHz": 23.4}, "Au1": {"Vzz_1e21_V_per_m2": -15.6, "asymmetry": 0.22, "Vzz_axis": "towards a neighbouring Pd", "isotope": "197Au", "quadrupole_coupling_size_MHz": 206, "highest_NQR_line_MHz": 104}, "Au2": {"Vzz_1e21_V_per_m2": -6.48, "asymmetry": 0.66, "Vzz_axis": "at 48° to its shortest bond (to Al)", "isotope": "197Au", "quadrupole_coupling_size_MHz": 85.6, "highest_NQR_line_MHz": 45.8}, "Au3": {"Vzz_1e21_V_per_m2": 7.63, "asymmetry": 0.55, "Vzz_axis": "at 34° to its shortest bond (to Al)", "isotope": "197Au", "quadrupole_coupling_size_MHz": 101, "highest_NQR_line_MHz": 53.0}, "Al": {"Vzz_1e21_V_per_m2": -1.81, "asymmetry": 0.68, "isotope": "27Al", "quadrupole_coupling_size_MHz": 6.41, "highest_NQR_line_MHz": 1.79}}}, "ground_state": {"method": "r²SCAN", "program": "our DFT code", "energy_above_hull_meV_per_atom": 52, "magnetic_order": "none"}, "notes_on_the_results": {"notes": ["By Löwdin's projections in our DFT code, Au1's d orbitals hold 9.67 electrons, and dxy + dx²−y² − (dxz + dyz)/2 − dz² is +0.03, with z along the axis of Vzz; Au2's d orbitals hold 9.71 electrons, and dxy + dx²−y² − (dxz + dyz)/2 − dz² is +0.02, with z along the axis of Vzz; Au3's d orbitals hold 9.74 electrons, and dxy + dx²−y² − (dxz + dyz)/2 − dz² is +0.02, with z along the axis of Vzz. These counts move charge from anions to cations, so they compare only between sites with like neighbours, and to about 0.03 electron. A positive imbalance makes Vzz more positive, but uneven p orbitals, which aren't counted, often outweigh it.", "The gradient at Pd is what is left of large parts that cancel. In our repeats of gradients over 0.3 × 10²¹ V/m² that passed our other checks, our DFT code's and VASP's sizes differed by over a quarter at 3 of 36 sites of Pd.", "The gradient at Au1, Au2 and Au3 is less sure than the known error says. Those of linear gold(I) were 11 to 38% too small, and those of square-planar gold(III) up to 1.9 mm/s off, most of all where the measured one is near zero.", "At Pd and Al, a coarser mesh of k-points may change the gradient by up to a quarter, or by 0.04 × 10²¹ V/m² where it is small."]}, "run_times": {"this_property": ["Our DFT code, r²SCAN single point with electric field gradients (10 atoms, 2,700 k-points): 88 s on 16 vCPUs (Intel Xeon).", "Our DFT code, r²SCAN single point with electric field gradients on a coarser k-mesh as a check (10 atoms, 1,440 k-points): 49 s on 16 vCPUs (Intel Xeon).", "Our DFT code, r²SCAN single point (10 atoms, 648 k-points): 16 s on 16 vCPUs (AMD EPYC).", "Together these used 41 vCPU-minutes."]}}